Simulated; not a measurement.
{"property": "core-level binding energies and their shifts (XPS)", "surface": "hydroxylated β-Ga₂O₃(010), with 5.8 terminal OH and 5.8 bridging OH per nm²", "species": "Hf(NMe2)4 (tetrakis(dimethylamido)hafnium), after a reaction on the surface. It has become C8H26HfN4 (with H2 from the slab, bonded to the surface's O). Within the slab 2 O–H bonds opened.", "structure_from": "r²SCAN+rVV10 in our DFT code relaxed it, after a search with a learned potential. That search was for the whole adsorbate and met this product on the way, so other products may lie lower, and the barrier to it wasn't calculated. In that functional it lies at -3.25 eV from the clean slab and the free adsorbate.", "series": ["Core levels of the products of the adsorption of compounds of Hf on hydroxylated β-Ga₂O₃(010), with 5.8 terminal OH and 5.8 bridging OH per nm², changing the ligands", "Core levels of the products of the adsorption of the compounds M(NMe2)4 on hydroxylated β-Ga₂O₃(010), with 5.8 terminal OH and 5.8 bridging OH per nm², changing the central atom M", "Core levels of the products of the adsorption of Hf(NMe2)4 on hydroxylated crystalline oxides, changing the oxide", "Core levels of the products of the adsorption of Hf(NMe2)4 on β-Ga₂O₃(010), changing how the surface is ended"], "slab": "The slab was cut from the bulk crystal, with 6 planes, of which the lowest 2 are held. Water was split on it, at places that were sought with the learned potential PET-MAD and ranked in r²SCAN+rVV10. Its back has the same ending, which is held too. Here its cell has 56 H, 88 O, 48 Ga, Hf, 8 C and 4 N in all, on 1.37 nm², which makes 0.73 of the added species per nm². The clean face is metastable, as a rearranged form of a slab of 168 atoms lies about 0.9 eV lower in r²SCAN+rVV10.", "definition": "A binding energy is the energy that takes one electron out of that atom's core shell, with the other electrons relaxed and the nuclei held, as in the main line of an X-ray photoelectron spectrum (XPS). It counts from the clean face's vacuum level, with the substrate's own lines held where they are on the clean face, as spectra are aligned in practice. A measured spectrum counts from the sample's Fermi level, and so lies several eV lower, so it's the distances between the lines here, the substrate's included, that compare with one. A shift is this line less the other, so that a positive one is a higher binding energy. Its initial-state part is the change in the depth of the shell's Kohn–Sham level without a hole, and its final-state part is the rest, which is negative where the hole is better screened. Satellites, multiplets and vibrations are left out.", "method": "Plane-wave PAW DFT in VASP 6.6.1, in r²SCAN, HSE06 and PBEsol, all on that one structure, with a cutoff of 450 eV, real-space projectors, Gaussian smearing of 0.05 eV, the Γ point, and the Coulomb kernel cut off across the vacuum. The PAW files are H, O, Ga_d, Hf_sv_GW, C and N_GW. Each energy is the difference of two self-consistent total energies, with and without the hole (ΔSCF). The hole is spherical and has no spin, and the rest of the core is frozen. The runs have no spin. The electron leaves the slab. Our own classical correction turns the thin slab, with a hole in every cell, into a thick solid with one hole. It treats the hole as a charge in a layered dielectric (after Komsa and Pasquarello, Phys. Rev. Lett. 110, 095505, 2013), whose permittivity is the slab's own answer to a field in r²SCAN. With a hole the bands' fillings are held, with few or no empty bands, so VASP's warnings of too few bands and of their order are expected. The energy is minimised until a step gains under 3 meV, or for at most 16 steps (twice, if those still gain over 30), in PBEsol from the ground state's orbitals, and then in each other functional from the last one's. That aims at the state which grows out of the ground state, though where the hole pulls an empty level down, electrons can drift into it. Charges are Bader's, from critic2, and count the hole's own. They're only a rough guide to a shift, since a hole makes its atom's basin swell, and the border between two atoms of one element moves easily. So a species' gain of Bader electrons overstates what the hole draws from the slab, most of all where its atom is bonded to the surface. A bond here is a distance within about 0.4 Å of the sum of two covalent radii.", "scale": "The calculation gives only differences, so each functional is made to match one measured line of each element, which no shift depends on: Hf 4f7/2 at 14.2 eV from the Fermi level in hafnium (as given by the X-Ray Data Booklet), with HSE06 made to match r²SCAN on HfCl4 gas instead; N 1s at 405.52 eV in NH3 gas (as given by Jana and Herbert, 2023); C 1s at 290.84 eV in CH4 gas (as given by Wang and Chong, 2025); O 1s at 539.9 eV in H2O gas (as given by Ozaki et al., 2016); Ga 2p3/2 at 1116.4 eV from the Fermi level in gallium (as given by the X-Ray Data Booklet), with HSE06 made to match r²SCAN on GaMe3 gas instead. ", "known_errors": "Our lab check was on OH, water and small molecules on oxides, half of them on TiO₂. r²SCAN missed 14 measured shifts between two lines of one element in one sample by 0.30 eV on average, or 11% of their mean size (HSE06 by 0.31 eV and PBEsol by 0.29 eV), and by 1.1 at most, and had the right sign in 14 of the 14 of 0.2 eV or more. It missed 4 distances between lines of unlike elements by 0.34 eV on average, or 0.16% (HSE06 by 0.26 eV and PBEsol by 0.53 eV), and by 0.5 at most. That met our own marks. It had no case like this one, with such a species on this sort of substrate, so these values' errors may be larger. A transition metal's own line in a compound is less sure: r²SCAN missed 6 measured shifts of Ti, Cr, Fe and Co between gases by 0.45 eV on average, or 18% (HSE06 by 0.30 eV). The scale of Hf and Ga is set in a metallic crystal, and carries over to other materials less well. On such scales r²SCAN's binding energies of gases were off from measurements by -0.1 to +0.1 eV for Sn, -1.2 to -0.3 eV for Ti, -1.1 to -0.3 eV for Cr, +0.3 to +0.4 eV for Fe and +0.2 to +0.9 eV for Co (at most 0.3%), and no other element was tested. A distance between such a line and another element's has that error too, and shifts between like compounds should be surer. On the molecules by which we chose the PAW files, r²SCAN's shifts differed on average from those of all-electron PySCF, whose whole core relaxes, by 0.04 eV for Hf (2%; 3 molecules; 0.25 eV in the final-state part alone), 0.04 eV for N (1%; 8 molecules; 0.02 eV in the final-state part alone), 0.05 eV for C (1%; 10 molecules; 0.03 eV in the final-state part alone), 0.03 eV for O (2%; 8 molecules; 0.05 eV in the final-state part alone) and 0.04 eV for Ga (2%; 4 molecules; 0.29 eV in the final-state part alone). In tests on a few insulators and semiconductors, a line moved by 0.03 eV on average and 0.16 at most with the holes twice as far apart, at the same coverage (21 holes, in PBEsol); by 0.03 eV on average and 0.10 at most with a thicker slab (9 holes, in PBEsol); by 0.01 eV on average and 0.08 at most with a finer k-mesh (15 holes, in PBEsol); by 0.03 eV on average and 0.13 at most with a cutoff of 600 eV and exact projectors (9 holes, in r²SCAN). Between our thin slabs of one compound, the distance of the substrate's own lines from each other varies by up to about 0.4 eV (0.7 in SrTiO₃). No shift of a surface species from a free molecule was checked against measurements, and such a one also has the error of the face's vacuum level. The lines are for this coverage, and include the field of the species in the other cells. In three PBEsol tests outside metals, a quarter of the coverage moved a line by 0.14 to 0.37 eV, or 14 to 27% of the species' change to the vacuum level. A line also depends on its structure: bonds 0.02 Å shorter moved one molecule's Hf 4f by 0.22 eV.", "substrate": {"about": "Its own lines are of a hole on one atom near the clean slab's middle, which is only 6 Å under its outermost atoms, moved by their initial-state shifts to the mean of that element's atoms there.", "binding_energy_eV": {"Ga 2p3/2": {"r²SCAN": 1122.49, "HSE06": 1122.66, "PBEsol": 1122.23}, "O 1s": {"r²SCAN": 535.74, "HSE06": 535.76, "PBEsol": 535.77}}, "standard_deviation_of_those_atoms'_levels_in_r²SCAN_eV": {"Ga": 0.1, "O": 0.19}, "electronic_permittivity_in_the_slab's_middle_in_r²SCAN": 3.8, "change_of_the_vacuum_level_from_the_clean_face's_in_r²SCAN_eV": -0.74}, "lines": [{"line": "Hf 4f7/2", "atom": "Hf1", "which_is": "Hf in C8H26HfN4, bonded to 4 N, and to 2 O of the surface", "atoms_like_it_with_itself": 1, "bond_lengths_ang": {"N": [2.09, 2.09, 2.32, 2.33], "surface O": [2.2, 2.2]}, "height_over_the_clean_face's_outermost_heavy_atom_ang": 1.1, "binding_energy_eV": {"r²SCAN": 21.45, "HSE06": 21.52, "PBEsol": 21.01}, "shifts": [{"from": "free Hf(NMe2)4's Hf bonded to 4 N", "eV": {"r²SCAN": 1.25, "HSE06": 1.33, "PBEsol": 1.09}, "initial-state_part_in_r²SCAN_eV": 2.05, "final-state_part_in_r²SCAN_eV": -0.8}], "in_r²SCAN": {"bader_charge_without_and_with_the_hole_e": [2.53, 2.55], "species'_gain_of_bader_electrons_with_the_hole": 0.26, "correction_for_the_hole's_images_already_included_eV": 2.86}}, {"line": "N 1s", "atom": "N2", "which_is": "N in C8H26HfN4, bonded to H, 2 C and Hf", "atoms_like_it_with_itself": 2, "bond_lengths_ang": {"H": [1.04], "C": [1.47, 1.47], "Hf": [2.32]}, "hydrogen_bonds": ["donated to O, 1.73 Å from the H"], "height_over_the_clean_face's_outermost_heavy_atom_ang": 0.8, "binding_energy_eV": {"r²SCAN": 404.69, "HSE06": 404.83, "PBEsol": 404.67}, "shifts": [{"from": "free Hf(NMe2)4's N bonded to 2 C and Hf", "eV": {"r²SCAN": 1.73, "HSE06": 1.82, "PBEsol": 1.54}, "initial-state_part_in_r²SCAN_eV": 2.22, "final-state_part_in_r²SCAN_eV": -0.49}], "in_r²SCAN": {"bader_charge_without_and_with_the_hole_e": [-1.28, -1.24], "species'_gain_of_bader_electrons_with_the_hole": 0.12, "correction_for_the_hole's_images_already_included_eV": 2.75}}, {"line": "C 1s", "atom": "C3", "which_is": "C in C8H26HfN4, bonded to 3 H and N", "atoms_like_it_with_itself": 8, "bond_lengths_ang": {"H": [1.09, 1.1, 1.1], "N": [1.45]}, "height_over_the_clean_face's_outermost_heavy_atom_ang": 2.6, "binding_energy_eV": {"r²SCAN": 290.82, "HSE06": 290.88, "PBEsol": 290.76}, "shifts": [{"from": "free Hf(NMe2)4's C bonded to 3 H and N (the mean of 8 such atoms, at 290.92 eV in r²SCAN, which lie from 290.85 to 290.98)", "eV": {"r²SCAN": -0.09, "HSE06": -0.06, "PBEsol": -0.13}, "initial-state_part_in_r²SCAN_eV": 0.78, "final-state_part_in_r²SCAN_eV": -0.87}], "in_r²SCAN": {"bader_charge_without_and_with_the_hole_e": [0.43, -0.74], "species'_gain_of_bader_electrons_with_the_hole": 0.1, "range_of_the_like_atoms'_initial-state_shifts_from_this_one_eV": [-0.2, 0.44], "correction_for_the_hole's_images_already_included_eV": 2.95}}, {"line": "N 1s", "atom": "N4", "which_is": "N in C8H26HfN4, bonded to 2 C and Hf", "atoms_like_it_with_itself": 2, "bond_lengths_ang": {"C": [1.45, 1.45], "Hf": [2.09]}, "height_over_the_clean_face's_outermost_heavy_atom_ang": 2.6, "binding_energy_eV": {"r²SCAN": 402.86, "HSE06": 402.92, "PBEsol": 402.99}, "shifts": [{"from": "free Hf(NMe2)4's N bonded to 2 C and Hf", "eV": {"r²SCAN": -0.1, "HSE06": -0.08, "PBEsol": -0.14}, "initial-state_part_in_r²SCAN_eV": 0.73, "final-state_part_in_r²SCAN_eV": -0.83}], "in_r²SCAN": {"bader_charge_without_and_with_the_hole_e": [-1.26, -1.19], "species'_gain_of_bader_electrons_with_the_hole": 0.14, "correction_for_the_hole's_images_already_included_eV": 2.95}}, {"line": "O 1s", "atom": "O5", "which_is": "surface O bonded to H and Ga, and to Hf of the species", "atoms_like_it_with_itself": 2, "bond_lengths_ang": {"H": [0.96], "Ga": [1.95], "species Hf": [2.2]}, "height_over_the_clean_face's_outermost_heavy_atom_ang": -0.1, "binding_energy_eV": {"r²SCAN": 537.02, "HSE06": 537.03, "PBEsol": 536.94}, "shifts": [{"from": "the substrate's own line", "eV": {"r²SCAN": 1.28, "HSE06": 1.28, "PBEsol": 1.17}, "initial-state_part_in_r²SCAN_eV": 0.59, "final-state_part_in_r²SCAN_eV": 0.69}], "in_r²SCAN": {"bader_charge_without_and_with_the_hole_e": [-1.31, -0.9], "correction_for_the_hole's_images_already_included_eV": 2.69}}, {"line": "O 1s", "atom": "O6", "which_is": "surface O bonded to 2 Ga", "atoms_like_it_with_itself": 2, "bond_lengths_ang": {"Ga": [1.79, 1.84]}, "hydrogen_bonds": ["accepted from N, 1.73 Å from the H"], "height_over_the_clean_face's_outermost_heavy_atom_ang": -1.8, "binding_energy_eV": {"r²SCAN": 534.64, "HSE06": 534.63, "PBEsol": 534.74}, "shifts": [{"from": "the substrate's own line", "eV": {"r²SCAN": -1.1, "HSE06": -1.13, "PBEsol": -1.04}, "initial-state_part_in_r²SCAN_eV": -1.02, "final-state_part_in_r²SCAN_eV": -0.08}], "in_r²SCAN": {"bader_charge_without_and_with_the_hole_e": [-1.27, -0.77], "correction_for_the_hole's_images_already_included_eV": 2.53}}], "agreement_of_the_functionals": {"shifts_whose_sign_they_agree_on": 4, "shifts_whose_sign_they_disagree_on": 0, "other_shifts_within_0.1_eV_of_zero_in_one_or_more": 2, "their_mean_span": "0.14 eV, or 16% of the shifts' mean size"}, "clean_face's_top_atoms'_binding_energies_in_r²SCAN_eV": ["O bonded to H and Ga, 0.2 Å deep: 536.30", "O bonded to H and Ga, 0.6 Å deep: 536.90", "O bonded to H and 2 Ga, 1.7 Å deep: 536.92", "O bonded to 3 Ga, 1.9 Å deep: 535.66", "O bonded to 4 Ga, 3.3 Å deep: 535.92"], "structure": {"about": "In Å, with z along the outward normal. The atoms with lines are numbered, and the rest of the species and the slab's nearest atoms follow.", "cell_ang": [[11.595, 0.0, 0.0], [-2.913, 11.854, 0.0], [0.0, 0.0, 27.0]], "atoms": ["Hf1 0.00 0.00 0.00", "N2 -2.20 0.61 -0.38", "C3 -0.41 -2.78 1.52", "N4 0.51 1.34 1.52", "O5 0.47 1.74 -1.27", "O6 -1.44 -0.02 -2.90", "H 2.17 -0.46 -1.42", "H -2.17 0.49 -1.41", "C -1.15 -0.94 2.77", "N -0.49 -1.33 1.53", "H -2.13 -1.45 2.86", "H -0.57 -1.23 3.65", "H -1.32 0.13 2.80", "H 0.00 -3.16 2.47", "H 0.24 -3.17 0.74", "H -1.41 -3.25 1.41", "C -2.57 2.01 -0.06", "C -3.21 -0.31 0.16", "H -3.61 2.21 -0.33", "H -2.44 2.19 1.00", "H -1.92 2.68 -0.63", "H -3.19 -0.29 1.25", "H -3.00 -1.33 -0.17", "H -4.21 -0.02 -0.18", "C 1.19 0.97 2.75", "C 0.45 2.79 1.48", "H 1.35 -0.11 2.80", "H 0.62 1.27 3.64", "H 2.17 1.47 2.82", "H -0.22 3.16 0.69", "H 0.05 3.19 2.42", "H 1.44 3.25 1.34", "C 3.23 0.30 0.17", "N 2.21 -0.61 -0.38", "C 2.57 -2.01 -0.12", "H 2.99 1.33 -0.10", "H 3.24 0.22 1.26", "H 4.22 0.06 -0.21", "H 1.88 -2.66 -0.65", "H 3.59 -2.23 -0.45", "H 2.51 -2.21 0.95", "H 0.68 2.57 -0.82", "O 1.55 -0.01 -2.91", "Ga -1.50 0.98 -4.38", "Ga -1.15 -1.83 -3.05", "H -0.65 -2.59 -0.79", "Ga 1.22 1.79 -3.06", "H -5.87 -2.11 -0.82", "H -4.71 -0.49 -2.25", "H -6.68 0.45 -2.25", "O -0.42 -1.77 -1.24", "H 2.17 -4.31 -2.13", "H -2.12 4.35 -2.15", "O -5.68 1.61 -1.58", "O -1.58 3.92 -2.84", "O 1.60 -3.97 -2.85", "O -4.22 0.00 -2.95", "O -7.25 -0.06 -2.91", "O -5.60 -1.90 -1.72", "O 1.54 3.69 -2.94", "H -6.19 2.39 -1.34", "O -2.69 -2.06 -4.42", "Ga -6.93 -1.96 -3.09", "O 0.00 -1.99 -4.53", "Ga -4.60 1.90 -3.08"]}, "run_times": ["the ground state of a slab in VASP, in PBEsol and then r²SCAN and then HSE06, with its answer to a field (205 atoms): 6,552 s on 16 vCPUs (AMD EPYC).", "a core hole of a slab in VASP, in PBEsol and then r²SCAN and then HSE06, 6 runs (205 atoms): 3,899 to 9,558 s each on 16 vCPUs (AMD EPYC, Intel Xeon)."]}